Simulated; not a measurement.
{"formula": "Ta2Ir2In", "space_group": "P4/mbm", "property": "Mössbauer parameters", "of": {"nucleus": "193Ir"}, "method": {"name": "r²SCAN", "program": "dft", "known_error": "These runs use's own PAW data, which differ from the ground state's."}, "notes": ["Spin–orbit coupling is left out, which can move the gradients at and beside Ta, Ir and In. In our tests it moved some heavy elements' by next to nothing, and Bi's in Bi₂Se₃ by over half."], "structure": {"cell": {"a": 7.726, "c": 2.925}, "sites": [["Ta", "4g", 0.1611, 0.6611, 0], ["Ir", "4h", 0.369, 0.869, 0.5], ["In", "2b", 0, 0, 0.5]], "relaxed_in": "r²SCAN", "starting_structure": "a calculated one from the Alexandria database"}, "values": {"sites": {"Ir": {"isomer_shift_mm_per_s": 1.35, "quadrupole_splitting_mm_per_s": -2.13, "Vzz_1e21_V_per_m2": -12.9, "asymmetry": 0.67, "Vzz_axis": "at right angles to c (towards a neighbouring Ir)"}}}, "ground_state": {"method": "r²SCAN", "program": "dft", "energy_above_hull_meV_per_atom": 46, "magnetic_order": "none"}, "notes_on_the_results": {"notes": ["The parameters are for atoms at rest. Velocities are for the γ ray of 73 keV. The splitting has the sign of eQVzz, for the ground level's tabulated quadrupole moment Q of +751 mb (Stone, IAEA, INDC(NDS)-0833, 2021).", "By Löwdin's projections in the DFT code, Ir's d orbitals hold 7.92 electrons, and dxy + dx²−y² − (dxz + dyz)/2 − dz² is −0.03, with z along the axis of Vzz. These counts move charge from anions to cations, so they compare only between sites with like neighbours, and to about 0.03 electron. A positive imbalance makes Vzz more positive, but uneven p orbitals, which aren't counted, often outweigh it.", "The isomer shift is against Ir metal, from the density at the nucleus by a straight line that is fitted to the measured shifts of 7 sites. So few sites make the known error itself unsure, and five of them are complex ions, which we calculated in salts of our own choice."]}, "run_times": {"this_property": ["r²SCAN single point with electric field gradients (10 atoms, 2,268 k-points): 2.8 min on 4 vCPUs (Intel Xeon).", "r²SCAN single point with electric field gradients on a coarser k-mesh as a check (10 atoms, 1,078 k-points): 31 s on 4 vCPUs (Intel Xeon).", "r²SCAN single point (10 atoms, 500 k-points): 15 s on 4 vCPUs (AMD EPYC).", "Together these used 14 vCPU-minutes."]}}